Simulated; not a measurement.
{"formula": "K2GeSe3", "space_group": "P-1", "property": "point defect", "of": {"defect": "N on Se's site", "site": ["Se", "2i", 0.2761, 0.9552, 0.4705]}, "method": {"name": "HSE06 supercell at one k-point, with the atoms held where r²SCAN+rVV10 left them after a search in PBEsol, and corrected for its size", "program": "VASP 6.6.1, with our DFT code for the band gap and the permittivities, and pydefect 0.10.1 for the correction", "known_error": "Only two deep acceptors' levels were checked, which were 0.06 and 0.13 eV deeper than measured."}, "notes": ["Only the nearest neighbours are listed, so longer bonds may be left out.", "The remaining notes are on the crystal's structure and ground state.", "The gap in r²SCAN+rVV10 is typically 20 to 30% too narrow, by our tests."], "caution": "Some of these results are doubtful; see the notes after them.", "values": {"host_band_gap_eV": 2.67, "stable_charges": [0, -1], "transition_levels": [{"charges": "0/-1", "above_valence_band_eV": 1.21, "below_conduction_band_eV": 1.46}]}, "structure": {"cell": {"a": 6.811, "b": 7.371, "c": 8.497, "alpha": 74.47, "beta": 72.64, "gamma": 66.77}, "sites": [["K", "2i", 0.1004, 0.2023, 0.1176], ["K", "2i", 0.3563, 0.5368, 0.3146], ["Ge", "2i", 0.3594, 0.0596, 0.6872], ["Se", "2i", 0.1564, 0.3874, 0.716], ["Se", "2i", 0.2761, 0.9552, 0.4705], ["Se", "2i", 0.3708, 0.8132, 0.921]], "relaxed_in": "r²SCAN+rVV10", "starting_structure": "a calculated one from the Materials Project"}, "ground_state": {"method": "r²SCAN+rVV10", "program": "our DFT code", "energy_above_hull_meV_per_atom": 0, "magnetic_order": "none"}, "notes_on_the_results": {"notes": ["Charges from +1 to −1 were calculated, in a supercell of 48 atoms whose images lie 11.6 Å apart. There, at one mean-value k-point, away from Γ, VASP relaxed twelve defect structures with PBEsol, and then, with r²SCAN+rVV10, the best at each charge that the defect held. A relaxation stops, often at its first step in the second functional, once it is predicted to gain under 4 meV more in the first or 8 meV in the second, and that gain is counted. One that runs out of steps may have up to 50 meV left. The size correction (after Kumagai and Oba) uses a static permittivity of 6.7 to 8.1 by axis. Of three sites it is on the one that is lowest at a charge of −1, by 1.07 and 1.11 eV in PBEsol. Its other charges were started only there, and on another site its levels may differ.", "VASP then ran HSE06 on three of the defect's structures and on the perfect cell, with the atoms held. Those are the states that were stable in r²SCAN or might become so, and the hybrid hasn't tested any other charge. The valence-band top is the perfect cell's highest level, moved by r²SCAN's step from its k-point to the true top, and the gap of 2.7 eV is HSE06's by our DFT code.", "As the Fermi level rises through the gap, the defect's charge goes from 0 to −1. (0/−1) lies 1.21 eV above the valence-band top and 1.46 eV below the conduction-band bottom. No positive state was found to be stable in the gap.", "Counting from the valence-band top, the study from r²SCAN+rVV10's energies, in the same gap, has (0/−1) at 1.14 eV.", "At a charge of −1, it has 2 Ge at 1.86 Å and 1 K at 3.12 Å, where Se had 2 Ge at 2.42 to 2.46 Å and 1 K at 3.35 Å, and lies 0.5 Å off the site. At a charge of 0, with one unpaired electron and 76% of the atoms' spin on one N, it has 2 Ge at 1.91 Å and 1 K at 3.25 Å, where Se had 2 Ge at 2.42 to 2.46 Å and 1 K at 3.35 Å, and lies 0.6 Å off the site.", "HSE06 often makes so wide a gap too narrow, by a few tenths of an eV or, in the widest, by over 2 eV, so levels may lie further from one edge or both than is given, and one just inside the true gap may be missed."]}, "run_times": {"this_property": ["Our DFT code, r²SCAN single point, 2 runs (12 atoms): 11 s (36 k-points) and 33 s (120 k-points) on 4 vCPUs (Intel Xeon 6975P-C).", "Our DFT code, r²SCAN single point with band energies, 2 runs (12 atoms): 13 s (60 k-points, bands at 4 k-points) and 25 s (36 k-points, bands at 106 k-points) on 4 vCPUs.", "Our DFT code, r²SCAN single point with band energies, 2 runs (12 atoms, 36 k-points): 9 s (bands at 45 k-points) and 24 s (bands at 53 k-points) on 16 vCPUs (AMD EPYC).", "Our DFT code, HSE06 single point with band energies (12 atoms, 36 k-points, bands at 3 k-points): 1.9 min on 32 vCPUs (AMD EPYC).", "Our DFT code, r²SCAN DFPT Γ-point phonons, permittivity and Born charges with their ground state (12 atoms, 48 k-points, further k-points of its own for the field's response): 46 s on 16 vCPUs (AMD EPYC).", "pydefect, finite-size charge corrections, 13 runs: 2 to 4 s each on 4 vCPUs (AMD EPYC), summing to 33 s.", "Its runs, timed or not, include those on the perfect crystal, and the semilocal search for the defect's structures."]}}